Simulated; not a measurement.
{"formula": "CuAuGa", "space_group": "P4_2/mmc", "property": "relaxed structure and formation energy", "method": {"name": "r²SCAN", "program": "dft", "known_error": "On alloys and other crystals with few anions or none in our tests, it missed measured formation enthalpies by 0.05 eV per atom and volumes by 1.5% on average. Its competing phases and elements may have used any of our builds. Put on one zero, their energies agreed within 0.13 meV per atom in nine of ten, but about one magnetic run in fifty ended in another state."}, "notes": ["A learned potential took the relaxation's first steps, and DFT finished it. No distortion of lower symmetry was looked for, except any that an order of spins or orbitals brings, so the crystal may be unstable against one.", "The values with spin–orbit coupling rest on a further run, with no atom moved. All the others leave it out.", "The hull is built from a list of measured and predicted phases of these elements, in the same method. Most of those were relaxed by a learned potential and then loosely by DFT, which in a few left the potential's cell as it was.", "In our tests the cohesive energies of 22 transition metals missed by 0.4 eV per atom on average, and a compound carries its elements' errors in proportion.", "The states at the Fermi level are averaged over about 0.1 eV.", "The formation energy is relative to fcc Cu, fcc Au and α-Ga.", "Our list of phases has no other structure of this formula, so none was compared."], "structure": {"cell": {"a": 4.428, "c": 5.255}, "sites": [["Cu", "2e", 0, 0, 0.25], ["Au", "2c", 0, 0.5, 0], ["Ga", "2d", 0, 0.5, 0.5]], "relaxed_in": "r²SCAN", "before_relaxation": {"source": "a calculated one from the Alexandria database", "space_group": "P4_2/mmc", "cell": {"a": 4.527, "c": 5.278}, "sites": [["Cu", "2e", 0, 0, 0.25], ["Au", "2c", 0, 0.5, 0], ["Ga", "2d", 0, 0.5, 0.5]]}}, "values": {"formation_energy_eV_per_atom": -0.075, "energy_above_hull_meV_per_atom": 79, "cohesive_energy_eV_per_atom": 3.46, "band_gap_eV": 0.0, "states_at_fermi_level_per_eV_per_atom": 0.28, "unenhanced_sommerfeld_coefficient_mJ_per_K2_per_mol_of_atoms": 0.65, "density_g_per_cm3": 10.65, "volume_Å3_per_atom": 17.17, "magnetic_order": "none", "formation_energy_with_spin_orbit_eV_per_atom": -0.08, "band_gap_with_spin_orbit_eV": 0.0, "states_at_fermi_level_with_spin_orbit_per_eV_per_atom": 0.28, "dimensions_of_bonding": 3, "is_polar": false, "nearest_neighbours_Å": {"Cu–Au": 2.57, "Cu–Ga": 2.57}, "neighbours": {"Cu": "4 Au at 2.57 Å, 4 Ga at 2.57 Å and 2 Cu at 2.63 Å", "Au": "4 Cu at 2.57 Å and 6 Ga (2 at 2.63 and 4 at 3.13 Å)", "Ga": "4 Cu at 2.57 Å and 6 Au (2 at 2.63 and 4 at 3.13 Å)"}, "lowest_mixture_of_other_formulas": [{"formula": "AuGa", "space_group": "Pnma", "share_of_atoms": 0.556, "formation_energy_eV_per_atom": -0.219, "structure_is_from": "the Materials Project"}, {"formula": "Cu3Au", "space_group": "Pm-3m", "share_of_atoms": 0.222, "formation_energy_eV_per_atom": -0.041, "structure_is_from": "the Materials Project"}, {"formula": "Cu3Ga", "space_group": "P6_3/mmc", "share_of_atoms": 0.222, "formation_energy_eV_per_atom": -0.105, "structure_is_from": "the Materials Project"}], "energy_above_that_mixture_meV_per_atom": 79}, "notes_on_the_results": {"notes": ["No lower state came from starting with parallel spins."]}, "run_times": {"relaxation_and_ground_state": ["The learned potential PET-MAD, first guess at the structure, which DFT may not use (6 atoms): 17 s on 4 vCPUs (AMD EPYC).", "r²SCAN single point, 5 runs (6 atoms): from 5 s (5×5×5 k-mesh, spin-polarised) to 11 s (864 k-points) on 4 vCPUs (AMD EPYC), summing to 35 s.", "r²SCAN relaxation (6 atoms, 360 k-points, 5 steps): 10 s on 4 vCPUs (AMD EPYC).", "r²SCAN single point with band energies (6 atoms, 490 k-points, bands at 207 k-points): 10 s on 4 vCPUs (AMD EPYC).", "r²SCAN single point with density of states (6 atoms, 216 k-points, 1,728-point k-mesh for the density of states): 9 s on 4 vCPUs (AMD EPYC).", "r²SCAN+SOC single point with density of states (6 atoms, 216 k-points, 1,728-point k-mesh for the density of states): 23 s on 16 vCPUs (Intel Xeon).", "Together these used 12 vCPU-minutes."]}}